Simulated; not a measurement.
{"step": "Cu(P(CH3)3)(acac)* + H* → Cu(P(CH3)3)* + Hacac*", "abbreviations": {"Hacac": "acetylacetone (enol), C5H8O2", "acac": "acetylacetonate, C5H7O2"}, "face": "θ-CuAl₂(001)", "about": "Part of a network of reactions for the thermal atomic layer deposition of CuAl2 on itself. The slab was cut from the crystal at rev-vdW-DF2's lattice (a = 6.044, c = 4.870 Å), and is 7.1 Å thick, with its lowest 55% of atoms held and Al outermost. In rev-vdW-DF2 it had the lowest surface energy of 29 endings of 9 low-index faces that aren't polar, each in its smallest cell, at chemical potentials midway between those of the film's equilibria with its two neighbouring solids. In rev-vdW-DF2's tests of this slab with Cl, CO and an adatom, a finer k-mesh than the energies' moved an energy of adsorption by up to 0.07 eV (5.8%), a wider cell (where the site was the same) by 0.02 eV (1.8%), and more held layers by 0.10 eV (8.0%), where the percentages are of those energies' mean size. The film is taken to be this form of the crystal, though it may grow in another, or be amorphous.", "method": "Plane-wave PAW DFT in our DFT code. rev-vdW-DF2 made the structures and vibrations, from starts that learned potentials proposed, and r²SCAN+rVV10, optB88-vdW and RPBE are single points on those structures. optB88-vdW is close kin to rev-vdW-DF2, so their agreement shows little, and RPBE has no dispersion, so it binds large fragments too weakly. A star marks what is adsorbed. Each fragment is alone in its cell on a clean face, where a film that grows is crowded and rough. Energies are electronic, with no zero-point energy unless they say so. The slab is Al80Cu30, with its lowest 60 atoms held, in a cell of 1.83 nm² by 27.5 Å, with a dipole correction. Its k-mesh is 2×2 shifted for structures and 3×3 for energies, which are extrapolated from a Gaussian smearing of 0.2 eV. Each energy had a search for lower electronic states. rev-vdW-DF2's also tested for a magnet, and the other methods have spin only where it found one. Wavenumbers are with the slab held still, so by the reduced mass the stretch of a bond to one of its atoms is too low, by up to about half where that atom is much the lighter. Reactants and products are each at their lowest found, and apart, from runs that aren't among those timed here. For a metal complex that any cycle doses, a whole silane, H2, O2, O3 and N2O, that is only among the forms in which it lands from the gas. Atoms count as bonded within 1.22 times the sum of their covalent radii plus 0.1 Å, and hollows of different stacking aren't told apart.", "search": "The learned potential PET-MAD began 64 scans, and refined the lowest. Another learned potential climbed from 32 copies of the lowest tops. A second search began from a low pose of Cu(P(CH3)3)(acac)* that DFT had relaxed. DFT tried 2 of the lowest paths, and a lower one may exist. Moves between sites and conformers are taken to be faster than the step. One calculator jumped between all these structures, which is the likely cause of any warning on its trajectory's energy.", "known_errors": ["Against 15 barriers of small molecules on Ru, Rh, Ir and NiAl, derived from measurements (three are those of functionals that match molecular beams, one of them RPBE), the mean absolute error was 0.41 eV (46% of the mean size) in rev-vdW-DF2, 0.50 (55%) in r²SCAN+rVV10, 0.35 (39%) in optB88-vdW and 0.16 (18%) in RPBE. On average rev-vdW-DF2 put the 7 from the gas 0.56 eV (77%) too low, the 5 splittings on the surface 0.29 eV (31%) too low and the 3 recombinations 0.28 eV (22%) too high. In rev-vdW-DF2, 29 differences between them of over 0.2 eV (0.87 on average) were 58% off, and 86% had the right sign. So rev-vdW-DF2 missed our pass mark (0.2 eV and 25%, with differences under 50% off and 85% right in sign). RPBE met it. Trends between faces are barely tested. No measured case had a halogen, a precursor or a large ligand, or was on Mo or a silicide.", "In all 26 whole reactions that were checked against tabulated enthalpies (of metal halides, carbonyls and RuO₄), all four methods put the way from the gaseous precursor to the film too far uphill, by a mean 1.6 to 1.9 eV a molecule (47% to 57% of the mean size). Their spread doesn't show this error, and how it's shared among the steps is unknown.", "A random 162 steps were searched again on PET-MAD alone, about three times as hard and from another seed. In rev-vdW-DF2 its top was over 0.1 eV lower (about 14% of a typical barrier) in 24, and that much higher in 11. Only 10 of the lower ones were converged saddles that lead to the products, and those were at most 0.5 eV lower.", "As a test of the program alone, VASP made r²SCAN+rVV10 single points on the same structures for 1099 steps of smaller fragments without spin. Its barriers differed from our DFT code's by a mean 0.004 eV (0.6% of their mean size), and by at most 0.03."], "outcome": "On the lowest proposed path DFT couldn't converge this step's saddle, so the barrier is only an estimate, which may be too high or too low. The top is no stationary point: DFT relaxed it with its reacting coordinates held where PET-MAD's path was highest, and with springs on any other bond within the adsorbate that was about to part. ", "reaction_energy_eV": {"rev-vdW-DF2": 0.15, "r²SCAN+rVV10": 0.16, "optB88-vdW": 0.37, "RPBE": -0.11, "range": "0.48 eV, 243% of their mean size (0.22 eV without RPBE)", "signs": "differ, but only by RPBE's"}, "in_rev-vdW-DF2": {"apart": {"Cu(P(CH3)3)(acac)*": "Cu to 3 Al; O to 1 Al; C to 1 Al; O to 2 Al", "H*": "H to 1 Al", "Cu(P(CH3)3)*": "Cu to 4 Al and 1 Cu", "Hacac*": "O to 1 Al (×2); C to 1 Al"}, "at_the_top": {"bonds_to_the_slab_Å": {"Cu1–Cu(s)": [2.34], "Cu1–Al(s)": [2.54, 2.55, 2.57, 2.58], "O7–Al(s)": [1.91], "O15–Al(s)": [1.81], "H29–Cu(s)": [1.84]}, "own_bonds_Å": {"C2–C6": 1.49, "C6–O7": 1.34, "C6–C8": 1.39, "C8–C10": 1.4, "C10–C11": 1.5, "C10–O15": 1.3, "Cu1–P20": 2.19, "C16–P20": 1.83, "P20–C21": 1.83, "P20–C25": 1.83}, "bader_charge_e": -1.71, "bader_charges_e": {"Cu1": -0.7, "C2": 0.02, "C6": 0.56, "O7": -1.29, "C8": -0.04, "C10": 0.69, "C11": 0.02, "O15": -1.37, "C16": -0.54, "P20": 1.57, "C21": -0.53, "C25": -0.53}, "work_function_eV": {"clean": 4.06, "with_it": 3.1}, "d_band_centre_of_the_bonded_atoms_when_clean_eV": -3.81, "largest_move_of_a_slab_atom_Å": 0.27, "wavenumbers_cm-1": "1167i 239i 39 41 50 56 60 80 93 101 106 116 149 153 159 161 178 188 191 205 212 213 238 242 244 249 270 356 357 408 463 477 582 611 651 711 714 774 803 829 830 902 928 934 936 937 986 995 1000 1005 1052 1162 1253 1267 1269 1289 1325 1346 1351 1369 1393 1401 1403 1407 1408 1409 1412 1422 1423 1449 1514 2890 2904 2932 2935 2939 2940 2957 3015 3017 3022 3029 3030 3031 3035 3036 3090", "structure_Å": "Cu1 0.00 0.00 1.25; C2 -5.66 -0.38 3.64; H3 -6.69 -0.38 3.22; H4 -5.72 -0.49 4.73; H5 -5.23 0.60 3.38; C6 -4.86 -1.48 3.01; O7 -4.67 -1.37 1.69; C8 -4.49 -2.64 3.70; H9 -4.80 -2.70 4.74; C10 -3.76 -3.73 3.20; C11 -3.52 -4.95 4.03; H12 -3.94 -4.86 5.04; H13 -3.99 -5.82 3.52; H14 -2.45 -5.17 4.09; O15 -3.25 -3.77 2.00; C16 -0.41 -2.00 3.95; H17 0.49 -2.56 3.65; H18 -0.54 -2.06 5.05; H19 -1.28 -2.45 3.45; P20 -0.25 -0.26 3.40; C21 1.09 0.40 4.46; H22 0.89 0.22 5.53; H23 2.04 -0.09 4.18; H24 1.20 1.48 4.28; C25 -1.76 0.52 4.10; H26 -1.74 1.60 3.89; H27 -2.64 0.08 3.61; H28 -1.82 0.36 5.19; H29 -5.38 -2.00 0.82; Cu(s) 0.06 0.03 -1.09; Al(s) -1.74 1.45 0.07; Al(s) 1.48 1.78 0.11; Al(s) -1.33 -1.78 0.01; Al(s) 1.80 -1.44 0.09; Al(s) -3.77 -0.83 0.10; Al(s) -3.50 -4.11 0.25; Cu(s) -5.35 -2.67 -0.89"}}, "notes": ["Whatever has over nine atoms other than H is in a wider cell than the rest. Each energy is taken against its own cell's clean slab."], "run_times": ["a search for a fragment's poses with the learned potential PET-MAD (138 atoms): 2,880 s on 16 vCPUs (AMD EPYC).", "a search for a step's saddles with the learned potential PET-MAD, 2 runs (139 atoms): 4,329 to 5,669 s each on 16 vCPUs (AMD EPYC).", "rev-vdW-DF2 search for a saddle and its ends in our DFT code, with the learned potential PET-MAD choosing the steps, 3 runs (139 atoms): 2,774 to 9,096 s each on 16 vCPUs (AMD EPYC, Intel Xeon).", "rev-vdW-DF2 relaxation of a slab in our DFT code (110 atoms): 31 s on 16 vCPUs (AMD EPYC).", "rev-vdW-DF2 single point on a slab in our DFT code, with a search for lower electronic states, 3 runs (110 to 139 atoms): 26 to 663 s each on 16 vCPUs (AMD EPYC).", "r²SCAN+rVV10 single point on a slab in our DFT code, with a search for lower electronic states, 2 runs (110 to 139 atoms): 165 to 351 s each on 16 vCPUs (AMD EPYC).", "optB88-vdW single point on a slab in our DFT code, with a search for lower electronic states, 2 runs (110 to 139 atoms): 61 to 133 s each on 16 vCPUs (AMD EPYC).", "RPBE single point on a slab in our DFT code, with a search for lower electronic states, 2 runs (110 to 139 atoms): 47 to 131 s each on 16 vCPUs (AMD EPYC).", "searches for saddles and their ends with a learned potential, and not DFT (139 atoms): 41 s on one shared H100.", "rev-vdW-DF2 force constants of an adsorbate by finite differences in our DFT code, 5 runs (139 atoms): 1,052 to 1,668 s each on 16 vCPUs (AMD EPYC, Intel Xeon)."]}